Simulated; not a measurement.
{"formula": "Ni", "space_group": "Fm-3m", "property": "the elastic constants, and the bulk, shear and Young's moduli", "method": {"name": "small strains, starting from the crystal as relaxed in PBEsol", "program": "our DFT code", "run_in": "PBEsol", "as_run": ["Our DFT code strained the relaxed crystal, in PBEsol."], "in_general": "The cell is strained slightly along each independent direction, its atoms are relaxed, and the elastic constants are read from the stresses, in the ground state's own method and magnetic order. The moduli are Hill's means for a dense polycrystal at 0 K. They say how a perfect crystal gives at first, and nothing of when it yields or breaks. Our DFT code, VASP or ABINIT gives the forces and stresses, and our own scripts fit the constants to them. Outside our DFT code they also relax the atoms, and they correct VASP's stress for its cutoff."}, "notes": ["Our DFT code strained the relaxed crystal, in PBEsol."], "structure": {"cell": {"a": 3.463}, "sites": [["Ni", "4a", 0, 0, 0]], "relaxed_in": "PBEsol", "starting_structure": "a measured one from the Crystallography Open Database"}, "values": {"bulk_modulus_in_GPa": 231, "shear_modulus_in_GPa": 109, "Young's_modulus_in_GPa": 283}, "notes_on_the_results": {"notes": ["Elastic constants in GPa (atoms relaxed under strains of about 2%): C₁₁ = 321, C₁₂ = 186, C₄₄ = 151.", "A polycrystal, by Hill's mean: bulk modulus 231 GPa, shear modulus 109 GPa, Young's modulus 283 GPa, Poisson's ratio 0.30."]}, "run_times": {"this_calculation": ["Our DFT code, PBEsol relaxation in a fixed cell for the elastic constants, 2 runs (1 atom, 33×33×33 k-mesh, spin-polarised, 1 step): 27 to 34 s each on 16 vCPUs.", "Our DFT code, PBEsol relaxation in a fixed cell for the elastic constants (1 atom, 33×33×33 k-mesh, spin-polarised, 1 step): 14 s on 4 vCPUs (Intel Xeon).", "Together these used 17 vCPU-minutes."]}}